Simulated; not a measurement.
{"formula": "AgCoO2", "space_group": "R-3m", "property": "band gap", "method": {"name": "HSE06, without phonons or spin–orbit coupling, but for the values that name the coupling", "program": "dft", "known_error": "In our tests on eight compounds of Cr, Fe, Co or Ni without moments, HSE06's gap was always wider than the measured one, by 0.5 to 2.3 eV, about as much as it lay above plain r²SCAN's."}, "notes": ["If this gap lies between the filled and the empty d levels of Co, HSE06 may overstate it, since in pyrite it sets such levels over 1 eV farther apart than GW does (Zhang and Jiang, 2021, Front. Chem. 9, 747972).", "HSE06's band edges were sought on its k-mesh, at points where the ground state's bands lie at or near their edges, and where its own levels pointed to a narrower gap. So a place that symmetry doesn't fix is usually taken from those bands, and is only rough.", "Coordinates of k are in the reciprocal axes of the conventional cell."], "values": {"band_gap_eV": 2.74, "gap_type": "indirect", "valence_top_at": "zone-boundary point k = (0, 0.5, 1)", "conduction_bottom_at": "near k = (0, 0.31, 0.93)", "least_direct_gap_eV": 3.53, "least_direct_gap_at": "near k = (0, 0.28, 0.97)", "band_gap_with_spin_orbit_eV": 2.74}, "structure": {"cell": {"a": 2.867, "c": 18.382}, "sites": [["Ag", "3a", 0, 0, 0], ["Co", "3b", 0, 0, 0.5], ["O", "6c", 0, 0, 0.1144]], "relaxed_in": "r²SCAN+U (U = 2.3 eV on Co)", "starting_structure": "a calculated one from the Alexandria database"}, "ground_state": {"method": "r²SCAN+U", "program": "dft", "energy_above_hull_meV_per_atom": 0, "band_gap_eV": 1.71, "magnetic_order": "none"}, "notes_on_the_results": {"notes": ["Spin–orbit coupling doesn't change the gap in r²SCAN on this structure, and so is taken not to change HSE06's."]}, "run_times": {"this_property": ["HSE06 single point with band energies (4 atoms, 256 k-points, bands at 4 k-points): 10 s on 16 vCPUs (AMD EPYC).", "r²SCAN single point, 2 runs (4 atoms): 4 s (256 k-points) and 6 s (1,024 k-points) on 4 vCPUs (AMD EPYC).", "r²SCAN single point with band energies, 3 runs (4 atoms, 256 k-points): from 5 s (bands at 37 k-points) to 6 s (bands at 156 k-points) on 4 vCPUs (AMD EPYC), summing to 16 s.", "r²SCAN+SOC single point with band energies (4 atoms, 256 k-points, with a search for the band edges over many further k-points): 8 s on 4 vCPUs (AMD EPYC).", "Together these used 4.9 vCPU-minutes.", "Of these, the runs added for a hybrid functional (methods run: HSE06) used 2.7 vCPU-minutes.", "Of these, the runs added for a study of the band edges with spin–orbit coupling (methods run: r²SCAN, r²SCAN+SOC) used 2.3 vCPU-minutes.", "A calculation may also rest on runs that weren't added for it."]}}